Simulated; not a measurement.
{"formula": "Ce2CoSi3", "space_group": "P6/mmm", "property": "Bader charges", "method": {"name": "r²SCAN, with Bader's analysis of the density", "program": "our DFT code", "known_error": "In our tests on over 100 crystals, our DFT code's and VASP's mean charges of an element differed by 0.01 e in the median, and by about 0.3 e at most, in perchlorates, where our DFT code's match a calculation with all the electrons."}, "notes": ["Sites are numbered by element in the order of the structure's list, and are given only where an element's atoms differ by 0.05 e or more.", "A Bader charge is not an oxidation state: in a salt it's usually smaller, and in an alloy it also counts how the atoms share the space.", "Our own script averages the atoms' charges, and gives any maximum of the density on a bond between two like atoms of a non-metal or metalloid to those atoms.", "Electrons between the atoms, as in an electride, count as an atom's unless the density has a maximum there.", "The remaining notes are on the crystal's structure and ground state.", "r²SCAN leaves the 4f electron of trivalent Ce at the Fermi level, which can make an insulator a metal. A partly filled 4f shell has several states in r²SCAN, and a calculation can end in one that is up to 0.1 eV per atom above the lowest.", "r²SCAN can give a metal moments that are too large, or that the real one lacks, and can choose the wrong order."], "caution": "The crystal's structure or ground state is in some doubt; see the notes after the results.", "structure": {"cell": {"a": 8.032, "c": 4.201}, "sites": [["Ce", "1a", 0, 0, 0], ["Ce", "3f", 0.5, 0, 0], ["Co", "2d", "1/3", "2/3", 0.5], ["Si", "6m", 0.1709, 0.3418, 0.5]], "relaxed_in": "r²SCAN", "starting_structure": "a measured one from the Crystallography Open Database"}, "values": {"mean_charges_e": {"Ce": 1.45, "Co": -0.78, "Si": -0.71}, "charges_of_unlike_sites_e": {"Ce1": 1.4, "Ce2": 1.47}, "mean_basin_volumes_Å3": {"Ce": 20.5, "Co": 17.2, "Si": 19.7}}, "ground_state": {"method": "r²SCAN", "program": "our DFT code", "energy_above_hull_meV_per_atom": 0, "magnetic_order": "ferrimagnetic", "kind_of_order_is_decided_in_this_method": false}, "notes_on_the_results": {"notes": ["The remaining notes are on the crystal's structure and ground state.", "Learned potentials relaxed some other structures of this formula and put them higher, and DFT didn't calculate them, so one may still be lower.", "The magnetic order is undecided, since the lowest states are too close to rank with confidence."]}, "run_times": {"this_property": ["Our DFT code, r²SCAN single point with Bader charges (12 atoms, 432 k-points, spin-polarised): 76 s on 16 vCPUs (AMD EPYC)."]}}